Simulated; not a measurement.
{"formula": "Co3Al3Si4", "space_group": "Im-3m", "property": "shifts of the vibrations at Γ with pressure", "method": {"name": "harmonic modes at Γ, from force constants by perturbation theory in r²SCAN, in cells with 2% less and more volume, with the shape and atoms relaxed", "program": "The DFT code, with our own scripts for the modes and their slopes", "known_error": "In our only test on a metal, Sb, the slope was nearly twice the measured one, while in 14 insulators without moments, half of 62 measured slopes, all under 10 cm⁻¹ per GPa, were met within 0.4."}, "notes": ["A Grüneisen parameter is −d ln ν/d ln V, and a slope is that times the frequency over the bulk modulus, both at zero pressure and 0 K.", "In our tests, two codes' Grüneisen parameters differed by up to 0.15 for lines above 170 cm⁻¹, and mostly by up to 0.4 for those from 90 to 150, and none under 90 was compared. For a line near 90 cm⁻¹ that pressure softens fast, they were −5.9 and −4.4.", "In our tests on 20 non-magnetic metals in r²SCAN, 1.5 times the k-points along each axis changed the highest line's Grüneisen parameter by 3% or less in 18, and by 10 and 14% in the other two.", "The k-points can move a metal's low modes far: in our tests a denser mesh raised one by half in one metal, and made a large imaginary one real in another.", "The remaining notes are on the crystal's structure and ground state.", "r²SCAN puts the magnetic metals Cr, Fe and Co too low in energy beside many of their compounds, so one that has been made can seem unstable, most of all where that element is among its competing phases."], "caution": "Some of these results are doubtful; see the notes after them.", "values": {"highest_mode_slope_cm-1_per_GPa": 4.6, "highest_mode_gruneisen_parameter": 1.76, "least_gruneisen_parameter_of_modes_from_50_cm-1": 0.4, "modes": [{"frequency_cm-1": 122, "symmetry": "T1g", "allowed_in": "neither Raman nor infrared", "gruneisen_parameter": 0.5, "slope_cm-1_per_GPa": 0.4, "kinetic_energy_and_motion": "Al 88%"}, {"frequency_cm-1": 181, "symmetry": "A2u", "allowed_in": "neither Raman nor infrared", "gruneisen_parameter": 0.4, "slope_cm-1_per_GPa": 0.5, "kinetic_energy_and_motion": "Si 100%"}, {"frequency_cm-1": 197, "symmetry": "T2u", "allowed_in": "neither Raman nor infrared", "gruneisen_parameter": 1.74, "slope_cm-1_per_GPa": 2.1, "kinetic_energy_and_motion": "Al 93%"}, {"frequency_cm-1": 206, "symmetry": "T1g", "allowed_in": "neither Raman nor infrared", "gruneisen_parameter": 1.36, "slope_cm-1_per_GPa": 1.8, "kinetic_energy_and_motion": "Si 55%, Co 35%"}, {"frequency_cm-1": 210, "symmetry": "T1u", "allowed_in": "infrared", "gruneisen_parameter": 1.1, "slope_cm-1_per_GPa": 1.4, "kinetic_energy_and_motion": "Al 54%, Si 24%, Co 22%"}, {"frequency_cm-1": 224, "symmetry": "Eg", "allowed_in": "Raman", "gruneisen_parameter": 1.35, "slope_cm-1_per_GPa": 1.9, "kinetic_energy_and_motion": "Co 72%, Si 21%"}, {"frequency_cm-1": 227, "symmetry": "T2g", "allowed_in": "Raman", "gruneisen_parameter": 1.63, "slope_cm-1_per_GPa": 2.3, "kinetic_energy_and_motion": "Al 55%, Si 25%, Co 20%"}, {"frequency_cm-1": 251, "symmetry": "T2u", "allowed_in": "neither Raman nor infrared", "gruneisen_parameter": 1.01, "slope_cm-1_per_GPa": 1.6, "kinetic_energy_and_motion": "Co 74%, Si 19%"}, {"frequency_cm-1": 253, "symmetry": "T1u", "allowed_in": "infrared", "gruneisen_parameter": 1.67, "slope_cm-1_per_GPa": 2.6, "kinetic_energy_and_motion": "Co 67%, Al 26%"}, {"frequency_cm-1": 271, "symmetry": "Eu", "allowed_in": "neither Raman nor infrared", "gruneisen_parameter": 1.72, "slope_cm-1_per_GPa": 2.9, "kinetic_energy_and_motion": "Si 100%; stretches Co–Si"}, {"frequency_cm-1": 273, "symmetry": "T1u", "allowed_in": "infrared", "gruneisen_parameter": 1.17, "slope_cm-1_per_GPa": 2.0, "kinetic_energy_and_motion": "Si 53%, Co 28%, Al 18%"}, {"frequency_cm-1": 277, "symmetry": "T2g", "allowed_in": "Raman", "gruneisen_parameter": 1.72, "slope_cm-1_per_GPa": 3.0, "kinetic_energy_and_motion": "Si 77%"}, {"frequency_cm-1": 296, "symmetry": "T2g", "allowed_in": "Raman", "gruneisen_parameter": 1.77, "slope_cm-1_per_GPa": 3.3, "kinetic_energy_and_motion": "Co 57%, Al 35%"}, {"frequency_cm-1": 310, "symmetry": "T1g", "allowed_in": "neither Raman nor infrared", "gruneisen_parameter": 1.81, "slope_cm-1_per_GPa": 3.5, "kinetic_energy_and_motion": "Co 54%, Si 43%; stretches Co–Si"}, {"frequency_cm-1": 320, "symmetry": "A1g", "allowed_in": "Raman", "gruneisen_parameter": 1.74, "slope_cm-1_per_GPa": 3.5, "kinetic_energy_and_motion": "Co 98%; stretches Co–Si"}, {"frequency_cm-1": 334, "symmetry": "A2g", "allowed_in": "neither Raman nor infrared", "gruneisen_parameter": 1.98, "slope_cm-1_per_GPa": 4.1, "kinetic_energy_and_motion": "Al 100%"}, {"frequency_cm-1": 345, "symmetry": "T2g", "allowed_in": "Raman", "gruneisen_parameter": 1.89, "slope_cm-1_per_GPa": 4.1, "kinetic_energy_and_motion": "Si 90%; stretches Co–Si"}, {"frequency_cm-1": 358, "symmetry": "T1u", "allowed_in": "infrared", "gruneisen_parameter": 1.64, "slope_cm-1_per_GPa": 3.7, "kinetic_energy_and_motion": "Si 77%; stretches Co–Si"}, {"frequency_cm-1": 365, "symmetry": "T2u", "allowed_in": "neither Raman nor infrared", "gruneisen_parameter": 1.8, "slope_cm-1_per_GPa": 4.1, "kinetic_energy_and_motion": "Si 78%, Co 22%; stretches Co–Si"}, {"frequency_cm-1": 365, "symmetry": "Eg", "allowed_in": "Raman", "gruneisen_parameter": 1.61, "slope_cm-1_per_GPa": 3.7, "kinetic_energy_and_motion": "Si 73%, Al 17%; stretches Co–Si"}, {"frequency_cm-1": 416, "symmetry": "T1u", "allowed_in": "infrared", "gruneisen_parameter": 1.84, "slope_cm-1_per_GPa": 4.8, "kinetic_energy_and_motion": "Al 70%, Co 22%"}, {"frequency_cm-1": 417, "symmetry": "Eg", "allowed_in": "Raman", "gruneisen_parameter": 1.91, "slope_cm-1_per_GPa": 5.0, "kinetic_energy_and_motion": "Al 76%, Co 18%"}, {"frequency_cm-1": 418, "symmetry": "A1g", "allowed_in": "Raman", "gruneisen_parameter": 1.76, "slope_cm-1_per_GPa": 4.6, "kinetic_energy_and_motion": "Si 98%"}], "bulk_modulus_GPa": 160}, "structure": {"cell": {"a": 8.037}, "sites": [["Co", "12e", 0.3349, 0, 0], ["Al", "12d", 0.25, 0, 0.5], ["Si", "16f", 0.1608, 0.1608, 0.1608]], "relaxed_in": "r²SCAN", "starting_structure": "a calculated one from the Materials Project"}, "ground_state": {"method": "r²SCAN", "program": "dft", "energy_above_hull_meV_per_atom": 41, "magnetic_order": "none"}, "notes_on_the_results": {"notes": ["If it's really a metal, free electrons largely hide the infrared lines.", "A separate calculation of its harmonic spectrum, by frozen waves, found no imaginary mode at its own wavevectors."]}, "run_times": {"this_property": ["r²SCAN relaxation in a fixed cell, 3 runs (20 atoms, 7×7×7 k-mesh): from 13 s (3 steps) to 15 s (4 steps) on 16 vCPUs (Intel Xeon), summing to 41 s.", "r²SCAN DFPT Γ-point phonons with their ground state, 3 runs (20 atoms, 7×7×7 k-mesh): 23 to 30 min each on 16 vCPUs (Intel Xeon), summing to 77 min.", "Together these used 21 vCPU-hours."]}}